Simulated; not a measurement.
{"title": "The residual resistivity of Mo (bcc) with Ti on sites of Mo, 6.0 for each 100 of all its sites", "composition, at.%": {"Mo": 94.0, "Ti": 6.0}, "the perfect crystal": "Mo (bcc), Im-3m (229)", "series": ["The residual resistivity of Mo (bcc) with Ti on sites of Mo", "The residual resistivity of Mo (bcc) with defects, about 6 for each 100 of all the crystal's sites", "The residual resistivity of metals with Ti on sites of the host, about 6 for each 100 of all the crystal's sites"], "method": "The Kubo–Greenwood formula, summed by our own script on the levels and velocities of plane-wave PAW DFT in VASP 6.6.1, in r²SCAN, PBEsol and LDA, all on structures that PBEsol relaxed at 400 eV on 2×2×2 k-points. Each method has one self-consistent run on each cell, on 8 other inequivalent k-points, at 400 eV, with a Gaussian smearing of 0.1 eV and the PBE PAW datasets Ti_pv and Mo. The runs have no spin, and no moments were tried. A periodic cell conducts perfectly by itself, so each one's conductivity, as a mean over directions, was summed with an added scattering rate η of 0.1 to 0.5 eV (a Lorentzian's half width), and fitted to 1/(ρ + aη) + cη. The result is the cells' mean ρ, and the extrapolation is our own. The atoms are at rest, so it leaves out phonons, as well as grain boundaries, surfaces, spin–orbit coupling and localisation beyond the cell.", "structures found by": "Three supercells of different shapes each had 200 Mo sites. In each, 12 random Mo atoms were replaced by Ti. Each cell was shaken and relaxed on the learned potential PET-MAD, and PBEsol then relaxed its atoms and its cell. The disorder is frozen in, and wasn't annealed. We didn't calculate whether the crystal would hold so much, or would hold it in this form, so a real film may instead have other defects, clusters or a second phase.", "our tests": "We compared about 680 of our results with about 3 defects for each 100 sites, in PBEsol, with the dilute limit by another method and program, which they needn't match exactly. In hosts with ample carriers, about 530 defects with no spin gave a median of 0.99 times that limit, with four fifths between 0.78 and 1.22 times, and all between 0.3 and 2.5. Another 70 weak scatterers, whose limit is under 5 µΩ·cm, gave 0.8 to 2.3 times, and 34 that were run with spin 0.2 to 1.9. In semimetals and other hosts with few carriers, 46 gave 0.1 to 3.3 times. That leaves out the cases that we call unresolved and ten whose guests lay in another place, and no larger amount was compared. The functionals share these errors, so their spread is no bound on them.", "lab check": "This method narrowly passed its lab check on crystals. r²SCAN (or PBEsol, for three with moments) was off by a factor of 1.32 on average, where our limit for passing is 1.35, against the measured residual resistivities of 21 crystals with 2 to 26% of vacancies or solutes. It gave 0.6 to 1.3 times the measured value, but 3.5 times for one nitride whose perfect crystal is unstable. It put in the right order all ten pairs that differ only in amount, and whose measured values differ by over 20%. None had interstitials or exchanged atoms, and none was of NiAl, TiN, Ru, Mo, Rh or Ir.", "results": {"r²SCAN": {"the residual resistivity, in µΩ·cm": 5.3, "the same from each cell alone, µΩ·cm": [5.1, 4.9, 6.1], "the same from η of 0.2 to 0.6 eV, µΩ·cm": 6.3, "the same for the perfect crystal, which should give zero, µΩ·cm": 0.1, "states at the Fermi level, per eV and atom": 0.5, "the perfect crystal's states there": 0.52}, "PBEsol": {"the residual resistivity, in µΩ·cm": 4.8, "the same from each cell alone, µΩ·cm": [4.6, 4.6, 5.3], "the same from η of 0.2 to 0.6 eV, µΩ·cm": 5.8, "the same for the perfect crystal, which should give zero, µΩ·cm": 0.1, "states at the Fermi level, per eV and atom": 0.53, "the perfect crystal's states there": 0.57}, "LDA": {"the residual resistivity, in µΩ·cm": 4.6, "the same from each cell alone, µΩ·cm": [4.3, 4.4, 5.0], "the same from η of 0.2 to 0.6 eV, µΩ·cm": 5.5, "the same for the perfect crystal, which should give zero, µΩ·cm": 0.1, "states at the Fermi level, per eV and atom": 0.54, "the perfect crystal's states there": 0.57}}, "the methods' range, as % of their mean": 14, "the resistivity over the number of defects for each 100 of all the sites, µΩ·cm": {"r²SCAN": 0.88, "PBEsol": 0.8, "LDA": 0.77}, "each element's rough share of the states at the Fermi level within the atoms' spheres, in r²SCAN, %": {"Mo": 94, "Ti": 6}, "the relaxed cells, in PBEsol": {"density, g/cm³": 10.2, "the perfect crystal's density, g/cm³": 10.5, "swelling over the perfect crystal with as many sites, % by volume (unsure by 0.5 points or more)": -0.1, "the largest principal strain of any cell against the perfect crystal, at equal volumes, % (unsure by up to 2 points)": 0.1, "rms move of the atoms from their sites, Å": 0.01, "shortest and typical distance from an atom of the first element to the nearest of the second, Å": {"Ti–Ti": [2.74, 3.2], "Ti–Mo": [2.68, 2.7], "Mo–Mo": [2.67, 2.69]}}, "the first cell": {"vectors, Å": [[-3.11, -6.241, -12.48], [3.122, -12.477, 6.234], [-14.061, -1.554, 4.693]], "atoms, Å": [["Ti", -4.67, -17.15, -4.68], ["Ti", -7.8, -17.16, 1.56], ["Ti", -1.58, -14.05, -1.58], ["Ti", 0.02, -12.47, 0.01], ["Ti", -9.37, -9.34, 0.0], ["Ti", -9.37, -6.25, 0.01], ["Ti", -9.36, -12.48, 6.25], ["Ti", -1.56, -4.67, -1.55], ["Ti", 0.0, -9.35, 3.12], ["Ti", -4.69, -7.8, 4.68], ["Ti", -1.57, -4.68, 1.55], ["Ti", -10.93, -4.68, 4.69], ["Mo", -9.36, -18.71, -3.12], ["Mo", -7.78, -17.16, -4.68], ["Mo", -6.24, -15.59, -6.24], ["Mo", -6.25, -18.72, -3.12], ["Mo", -3.1, -15.59, -6.26], ["Mo", -1.55, -14.04, -7.8], ["Mo", -1.57, -17.16, -4.68], ["Mo", -14.04, -14.03, -4.67], ["Mo", -12.49, -12.49, -6.23], ["Mo", -14.05, -17.15, -1.55], ["Mo", -12.49, -15.59, -3.11], ["Mo", -10.93, -14.03, -4.67], ["Mo", -9.36, -12.47, -6.23], ["Mo", -7.8, -10.93, -7.79], ["Mo", -6.25, -9.36, -9.35], ["Mo", -4.68, -7.81, -10.92], ["Mo", -12.5, -18.7, 0.01], ["Mo", -10.93, -17.16, -1.55], ["Mo", -9.37, -15.6, -3.12], ["Mo", -7.8, -14.03, -4.69], ["Mo", -6.23, -12.47, -6.23], ["Mo", -4.67, -10.91, -7.81], ["Mo", -3.11, -9.36, -9.35], ["Mo", -7.8, -17.16, -1.55], ["Mo", -6.25, -15.59, -3.11], ["Mo", -4.68, -14.05, -4.68], ["Mo", -3.11, -12.47, -6.24], ["Mo", -1.55, -10.92, -7.8], ["Mo", -4.68, -17.16, -1.58], ["Mo", -3.12, -15.6, -3.12], ["Mo", -1.55, -14.04, -4.68], ["Mo", 0.01, -15.61, -3.13], ["Mo", -15.62, -9.35, -6.23], ["Mo", -14.04, -7.81, -7.79], ["Mo", -14.04, -10.91, -4.68], ["Mo", -12.48, -9.36, -6.22], ["Mo", -10.92, -7.79, -7.8], ["Mo", -14.05, -14.04, -1.56], ["Mo", -12.49, -12.47, -3.1], ["Mo", -10.92, -10.91, -4.68], ["Mo", -9.36, -9.36, -6.24], ["Mo", -7.8, -7.8, -7.8], ["Mo", -6.23, -6.25, -9.35], ["Mo", -12.49, -15.59, 0.01], ["Mo", -10.92, -14.04, -1.55], ["Mo", -9.37, -12.48, -3.11], ["Mo", -7.8, -10.91, -4.67], ["Mo", -6.24, -9.35, -6.24], ["Mo", -4.68, -7.79, -7.8], ["Mo", -3.11, -6.25, -9.37], ["Mo", -10.92, -17.14, 1.57], ["Mo", -9.37, -15.59, 0.0], ["Mo", -7.8, -14.04, -1.56], ["Mo", -6.25, -12.47, -3.11], ["Mo", -4.68, -10.93, -4.68], ["Mo", -3.12, -9.36, -6.23], ["Mo", -1.56, -7.8, -7.81], ["Mo", -6.24, -15.59, 0.0], ["Mo", -4.68, -14.04, -1.55], ["Mo", -3.13, -12.47, -3.13], ["Mo", -1.56, -10.92, -4.69], ["Mo", -3.12, -15.61, 0.01], ["Mo", 0.01, -12.47, -3.12], ["Mo", 0.01, -15.6, 0.0], ["Mo", -14.05, -7.79, -4.67], ["Mo", -12.5, -6.24, -6.24], ["Mo", -14.05, -10.91, -1.55], ["Mo", -12.49, -9.35, -3.1], ["Mo", -10.93, -7.79, -4.69], ["Mo", -9.36, -6.24, -6.23], ["Mo", -12.5, -12.48, 0.01], ["Mo", -10.93, -10.93, -1.56], ["Mo", -9.37, -9.36, -3.11], ["Mo", -7.8, -7.8, -4.68], ["Mo", -6.24, -6.24, -6.23], ["Mo", -4.68, -4.67, -7.8], ["Mo", -12.5, -15.59, 3.12], ["Mo", -10.93, -14.03, 1.56], ["Mo", -9.37, -12.46, 0.01], ["Mo", -7.8, -10.92, -1.56], ["Mo", -6.24, -9.35, -3.12], ["Mo", -4.68, -7.8, -4.67], ["Mo", -3.12, -6.24, -6.25], ["Mo", -9.37, -15.59, 3.13], ["Mo", -7.8, -14.05, 1.56], ["Mo", -6.24, -12.48, 0.0], ["Mo", -4.68, -10.92, -1.56], ["Mo", -3.11, -9.36, -3.11], ["Mo", -1.56, -7.8, -4.68], ["Mo", -6.24, -15.58, 3.13], ["Mo", -4.68, -14.03, 1.57], ["Mo", -3.12, -12.47, 0.01], ["Mo", -1.56, -10.92, -1.57], ["Mo", -14.05, -10.91, 1.58], ["Mo", -1.56, -14.05, 1.56], ["Mo", 1.57, -14.04, 1.56], ["Mo", -15.62, -6.24, -3.11], ["Mo", -14.06, -7.79, -1.55], ["Mo", -12.5, -6.25, -3.11], ["Mo", -12.49, -9.35, 0.02], ["Mo", -10.94, -7.8, -1.57], ["Mo", -9.36, -6.24, -3.1], ["Mo", -7.81, -4.67, -4.68], ["Mo", -12.48, -12.46, 3.12], ["Mo", -10.94, -10.93, 1.57], ["Mo", -7.79, -7.79, -1.57], ["Mo", -6.24, -6.24, -3.11], ["Mo", -4.68, -4.68, -4.68], ["Mo", -10.94, -14.04, 4.68], ["Mo", -9.37, -12.47, 3.14], ["Mo", -7.8, -10.92, 1.57], ["Mo", -6.25, -9.36, 0.0], ["Mo", -4.67, -7.8, -1.55], ["Mo", -3.12, -6.24, -3.13], ["Mo", -1.56, -4.68, -4.67], ["Mo", -9.38, -15.58, 6.25], ["Mo", -7.8, -14.03, 4.68], ["Mo", -6.25, -12.47, 3.12], ["Mo", -4.68, -10.92, 1.55], ["Mo", -3.12, -9.36, 0.0], ["Mo", -1.55, -7.79, -1.56], ["Mo", -4.68, -14.03, 4.69], ["Mo", -3.13, -12.48, 3.12], ["Mo", -1.57, -10.91, 1.56], ["Mo", 0.0, -9.38, 0.01], ["Mo", -1.56, -14.04, 4.68], ["Mo", 0.0, -12.46, 3.11], ["Mo", -12.47, -12.47, 6.25], ["Mo", -14.05, -4.68, -1.55], ["Mo", -14.05, -7.79, 1.56], ["Mo", -12.48, -6.23, 0.01], ["Mo", -10.93, -4.67, -1.56], ["Mo", -12.49, -9.35, 3.14], ["Mo", -10.95, -7.8, 1.59], ["Mo", -7.8, -4.67, -1.56], ["Mo", -6.24, -3.12, -3.11], ["Mo", -10.94, -10.9, 4.68], ["Mo", -9.38, -9.36, 3.12], ["Mo", -7.79, -7.79, 1.58], ["Mo", -6.26, -6.24, 0.0], ["Mo", -4.67, -4.68, -1.56], ["Mo", -3.13, -3.11, -3.12], ["Mo", -10.93, -14.04, 7.82], ["Mo", -7.81, -10.91, 4.68], ["Mo", -6.26, -9.36, 3.12], ["Mo", -4.67, -7.8, 1.57], ["Mo", -3.14, -6.26, 0.0], ["Mo", -7.8, -14.03, 7.81], ["Mo", -6.26, -12.48, 6.24], ["Mo", -4.68, -10.9, 4.68], ["Mo", -3.11, -9.37, 3.11], ["Mo", -1.56, -7.78, 1.55], ["Mo", 0.02, -6.26, 0.0], ["Mo", -3.13, -12.48, 6.23], ["Mo", -1.56, -10.92, 4.7], ["Mo", 0.01, -12.47, 6.23], ["Mo", 1.57, -10.92, 4.69], ["Mo", -14.06, -4.67, 1.55], ["Mo", -12.51, -6.25, 3.12], ["Mo", -10.94, -4.67, 1.58], ["Mo", -9.38, -3.13, 0.01], ["Mo", -12.49, -9.34, 6.24], ["Mo", -10.93, -7.78, 4.7], ["Mo", -9.37, -6.24, 3.11], ["Mo", -7.8, -4.67, 1.57], ["Mo", -6.26, -3.12, 0.0], ["Mo", -10.95, -10.91, 7.81], ["Mo", -9.38, -9.37, 6.24], ["Mo", -7.8, -7.79, 4.69], ["Mo", -6.25, -6.24, 3.12], ["Mo", -4.67, -4.68, 1.56], ["Mo", -3.14, -3.11, 0.0], ["Mo", -1.56, -1.56, -1.56], ["Mo", -9.37, -12.47, 9.36], ["Mo", -7.8, -10.9, 7.8], ["Mo", -6.26, -9.36, 6.25], ["Mo", -3.12, -6.24, 3.13], ["Mo", 0.02, -3.1, 0.0], ["Mo", -1.58, -7.79, 4.68], ["Mo", 0.01, -6.25, 3.12], ["Mo", -12.51, -3.12, 3.12], ["Mo", -12.52, -6.23, 6.26], ["Mo", -9.37, -3.1, 3.12], ["Mo", -7.81, -1.56, 1.57], ["Mo", -7.82, -4.67, 4.69], ["Mo", -6.26, -3.12, 3.12], ["Mo", -4.69, -1.55, 1.56], ["Mo", -14.05, -20.25, -1.55]]}, "run_times": ["relaxations with the learned potential PET-MAD, and not DFT, 4 runs (200 atoms): 24 to 44 s each on 4 vCPUs (AMD EPYC, Intel Xeon).", "PBEsol relaxation, in VASP, 8 runs (200 atoms): 417 to 2,597 s each on 32 vCPUs (AMD EPYC, Intel Xeon).", "r²SCAN single point with optical matrix elements, in VASP, 6 runs (200 atoms): 2,181 to 3,261 s each on 32 vCPUs (AMD EPYC).", "PBEsol single point with optical matrix elements, in VASP, 6 runs (200 atoms): 1,168 to 2,286 s each on 32 vCPUs (AMD EPYC, Intel Xeon).", "LDA single point with optical matrix elements, in VASP, 6 runs (200 atoms): 1,130 to 2,658 s each on 32 vCPUs (AMD EPYC, Intel Xeon)."]}